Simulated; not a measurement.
{"formula": "La2MnIr3Sb4", "space_group": "P-4m2", "property": "plasma frequency and Fermi velocity", "method": {"name": "r²SCAN", "program": "The DFT code and BoltzTraP2 26.3.1", "known_error": "In our tests on 28 metals, its plasma frequencies missed the measured ones by 13% in the median and were mostly too high, most of all in the magnets Fe and FeSn, at 1.7 and 2.6 times the measured."}, "notes": ["BoltzTraP2 interpolated the bands from 594 irreducible k-points. The sums over the Fermi surface are at 300 K, without spin–orbit coupling. The plasma frequency is Drude's, unscreened. All electrons are taken to have one mean free path λ, which isn't calculated. Correlations that make electrons heavier are left out.", "These are the figures of the magnetic order that is given, and can change much with that order.", "The remaining notes are on the crystal's structure and ground state.", "r²SCAN can give a metal moments that are too large, or that the real one lacks, and can choose the wrong order."], "caution": "The crystal's structure or ground state is in some doubt; see the notes after the results.", "structure": {"cell": {"a": 4.569, "c": 10.684}, "sites": [["La", "2g", 0, 0.5, 0.252], ["Mn", "1a", 0, 0, 0], ["Ir", "1b", 0.5, 0.5, 0], ["Ir", "2g", 0, 0.5, 0.6189], ["Sb", "1c", 0.5, 0.5, 0.5], ["Sb", "1d", 0, 0, 0.5], ["Sb", "2g", 0, 0.5, 0.8644]], "relaxed_in": "r²SCAN", "starting_structure": "a calculated one from the Alexandria database"}, "values": {"plasma_frequency_eV": 3.4, "rms_fermi_velocity_1e5_m_per_s": 4.84, "resistivity_times_mean_free_path_1e-16_ohm_m2": 22.3, "lowest_plasma_frequency_eV": 2.14, "highest_plasma_frequency_eV": 3.87, "resistivity_times_mean_free_path_along_best_axis_1e-16_ohm_m2": 17.4, "resistivity_times_mean_free_path_along_worst_axis_1e-16_ohm_m2": 51.4, "spin_polarisation_of_current_percent": 22}, "ground_state": {"method": "r²SCAN", "program": "dft", "energy_above_hull_meV_per_atom": 97, "magnetic_order": "ferromagnetic", "kind_of_order_is_decided_in_this_method": false}, "notes_on_the_results": {"notes": ["The plasma frequency is 3.87 eV in the ab plane and 2.14 along c, with a root mean square of 3.40.", "The resistivity times λ is 17.4 × 10⁻¹⁶ Ω m² in the ab plane and 51.4 along c, with a harmonic mean of 22.3.", "The mean plasma frequency is 2.65 eV for the majority spin and 2.13 eV for the minority spin, which add in squares. In these sums the two spins have 0.21 and 0.21 states per eV and atom, with root-mean-square velocities of 5.33 and 4.29 × 10⁵ m/s. With one relaxation time, the current's spin polarisation is 22%, in favour of the majority spin.", "The remaining notes are on the crystal's structure and ground state.", "The magnetic order is undecided, since the lowest states are too close to rank with confidence."]}, "run_times": {"this_property": ["r²SCAN single point with band energies, 7 runs (10 atoms, 512 k-points, spin-polarised): from 25 s (bands at 105 k-points) to 91 s (bands at 320 k-points) on 16 vCPUs, summing to 6.8 min.", "BoltzTraP2, band interpolation and Boltzmann transport, 4 runs (10 atoms): from 4 s (10 bands, 40 irreducible k-points) to 8 s (11 bands, 594 irreducible k-points) on 4 vCPUs (Intel Xeon), summing to 22 s.", "Together these used 1.8 vCPU-hours."]}}